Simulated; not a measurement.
{"formula": "HgZnS2", "space_group": "Pmn2_1", "property": "point defect", "of": {"defect": "Zn on Hg's site"}, "method": {"name": "r²SCAN supercell at one k-point, searched from several starting structures in PBEsol, corrected for its size, and set against HSE06's band edges", "program": "VASP 6.6.1, with our DFT code for the band edges and the permittivity, and pydefect 0.10.1 for the correction"}, "notes": ["Charges from +2 to −2 were calculated, in a supercell of 48 atoms whose images lie 9.6 Å apart. There, at one mean-value k-point, away from Γ, VASP relaxed 17 defect structures with PBEsol, and then, with r²SCAN, the best at each charge that the defect held. A relaxation stops, often at its first step in the second functional, once it is predicted to gain under 4 meV more in the first or 8 meV in the second, and that gain is counted. One that runs out of steps may have up to 50 meV left. The size correction (after Kumagai and Oba) uses a static permittivity of 12.1 to 14.9 by axis.", "An electron that might trap itself beside it wasn't sought. Only the nearest neighbours are listed, so longer bonds may be left out."], "caution": "Some of these results are doubtful; see the notes after them.", "values": {"host_band_gap_eV": 1.49, "stable_charges": [0], "transition_levels": [], "formation_energy_with_fermi_level_at_valence_band_top_eV": {"0": -0.08}, "formation_energy_with_fermi_level_in_mid_gap_eV": -0.08, "growth_for_these_energies": {"favours_the_defect": "most", "chemical_potentials_from_elements_at_0_K_eV": {"Zn": -1.48, "Hg": 0.0}, "in_equilibrium_with": ["the phases into which the crystal would decompose, in its place", "solid HgS from the Materials Project", "solid ZnS from the Materials Project"]}}, "structure": {"cell": {"a": 3.957, "b": 7.012, "c": 6.495}, "sites": [["Hg", "2a", 0, 0.1002, 0], ["Zn", "2a", 0, 0.4212, 0.4962], ["S", "2a", 0, 0.1066, 0.6062], ["S", "2a", 0, 0.4409, 0.1331]], "relaxed_in": "r²SCAN", "starting_structure": "a calculated one from the Alexandria database"}, "ground_state": {"method": "r²SCAN", "program": "our DFT code", "energy_above_hull_meV_per_atom": 39, "magnetic_order": "none"}, "notes_on_the_results": {"notes": ["Aligned by the mean electrostatic potential, HSE06's valence-band top lies 0.37 eV below r²SCAN's, and its conduction-band bottom 0.24 eV above r²SCAN's, whose gap is 0.89 eV with the supercell's settings. These values leave out spin–orbit coupling, which hardly changes the ground state's gap. Unless it is said below, a deep level stays put while those edges move, so its depth changes by that edge's shift.", "The defect is neutral at every Fermi level, with no level in the gap.", "At a charge of 0, it has 4 S at 2.35 to 2.40 Å, where Hg had 4 S at 2.55 Å.", "These energies put the crystal 39 meV per atom above its competing phases of other formulas, so it is taken as level with them, which narrows the chemical potentials' range or fixes them.", "With the Fermi level at the valence-band top, the formation energy is 1.15 eV at a charge of +2. By these runs that charge is never stable, and in a larger cell the defect may not keep it.", "When neutral it costs about nothing, so it mixes freely with the host.", "The remaining notes are on the crystal's structure and ground state.", "Another structure of this formula, one built by analogy in space group P-4m2, lies 5 meV per atom below the crystal.", "Without spin–orbit coupling, a narrow gap in r²SCAN of a compound of Sb, Te, Hg or Tl can be too wide as well as too narrow."], "on_the_method": {"known_error": "This sort of defect wasn't checked systematically, but donors' levels deeper than 0.1 eV were 0.4 eV from measured ones on average, and anion vacancies' 0.6 eV; formation energies were 0.5 eV off for Schottky and Frenkel pairs, nearly all in halides, and a like calculation of neutral oxygen vacancies was 0.8 eV off."}}, "run_times": {"this_property": ["Our DFT code, r²SCAN single point (8 atoms, 54 k-points): 9 s on 4 vCPUs (Intel Xeon).", "Our DFT code, HSE06 single point (8 atoms, 108 k-points): 96 s on 16 vCPUs (Intel Xeon).", "Our DFT code, r²SCAN single point with band energies (8 atoms, 108 k-points, bands at 4 k-points): 12 s on 4 vCPUs (Intel Xeon).", "Our DFT code, r²SCAN DFPT Γ-point phonons, permittivity and Born charges with their ground state (8 atoms, 128 k-points, further k-points of its own for the field's response): 47 s on 16 vCPUs (Intel Xeon).", "pydefect, finite-size charge corrections, 14 runs: 2 to 3 s each on 4 vCPUs (Intel Xeon), summing to 31 s.", "Its runs, timed or not, include those on the perfect crystal, and any on an element, but not those behind its hull of competing phases."]}}